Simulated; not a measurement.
{"formula": "Ba4BiAsBr2", "space_group": "P2/m", "property": "Bader charges", "method": {"name": "r²SCAN+rVV10, with Bader's analysis of the density", "program": "our DFT code", "known_error": "In our tests on over 100 crystals, our DFT code's and VASP's mean charges of an element differed by 0.01 e in the median, and by about 0.3 e at most, in perchlorates, where our DFT code's match a calculation with all the electrons."}, "notes": ["A Bader charge is not an oxidation state: in a salt it's usually smaller, and in an alloy it also counts how the atoms share the space.", "Our own script averages the atoms' charges, and gives any maximum of the density on a bond between two like atoms of a non-metal or metalloid to those atoms.", "The values leave out spin–orbit coupling.", "The remaining notes are on the crystal's structure and ground state.", "The ground state's two gaps alone don't show whether spin–orbit coupling has inverted the bands.", "Without spin–orbit coupling, the gap in r²SCAN+rVV10 of a compound of Pb, Bi or Po can be far wider than the real one, as it is in PbTe and Bi₂Te₃.", "With spin–orbit coupling a gap in r²SCAN+rVV10 is usually too narrow, unless the bands are inverted, so it needn't be nearer the real one than the gap without."], "values": {"mean_charges_e": {"Ba": 1.35, "Bi": -1.78, "As": -1.89, "Br": -0.87}, "mean_basin_volumes_Å3": {"Ba": 31.1, "Bi": 58.8, "As": 49.4, "Br": 45.0}}, "structure": {"cell": {"a": 8.231, "b": 4.901, "c": 8.514, "beta": 110.2}, "sites": [["Ba", "2m", 0.2268, 0, 0.7321], ["Ba", "2n", 0.2318, 0.5, 0.2563], ["Bi", "1a", 0, 0, 0], ["As", "1f", 0, 0.5, 0.5], ["Br", "1e", 0.5, 0.5, 0], ["Br", "1g", 0.5, 0, 0.5]], "relaxed_in": "r²SCAN+rVV10", "starting_structure": "a calculated one from the Alexandria database"}, "ground_state": {"method": "r²SCAN+rVV10", "program": "our DFT code", "energy_above_hull_meV_per_atom": 38, "magnetic_order": "none"}, "run_times": {"this_property": ["Our DFT code, r²SCAN+rVV10 single point with Bader charges (8 atoms, 120 k-points): 16 s on 4 vCPUs (AMD EPYC)."]}}